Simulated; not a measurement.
{"step": "MoO(NH3)Cl2* → MoO(NH3)Cl* + Cl*", "face": "β-Mo₂N(001)", "about": "Part of a network of reactions for the thermal atomic layer deposition of Mo2N on itself. The slab was cut from the crystal at rev-vdW-DF2's lattice (a = 4.244, c = 7.987 Å), and is 10.3 Å thick, with its lowest 67% of atoms held and Mo and N outermost. In rev-vdW-DF2 it had the lowest surface energy of 12 endings with the film's own formula, of 8 low-index faces that aren't polar, each in its smallest cell. In rev-vdW-DF2's tests of this slab with Cl, CO and an adatom, a finer k-mesh than the energies' moved an energy of adsorption by up to 0.03 eV (1.3%), a wider cell (where the site was the same) by 0.01 eV (0.4%), and more held layers by 0.01 eV (0.6%), where the percentages are of those energies' mean size. In rev-vdW-DF2 3.5% of the bulk crystal's phonon modes are imaginary, down to 125i cm⁻¹, so it may distort, though this slab didn't. By that functional's static energies this ending would take up more N wherever the film is stable, so a lone fragment here binds to a face that would probably be partly covered. Vibrations are taken on a rigid slab, so by the reduced mass the stretch of a bond to one of its N, other than H's, can be a quarter or more too low. The film is taken to be this form of the crystal, though it may grow in another, or be amorphous.", "method": "Plane-wave PAW DFT in our DFT code. rev-vdW-DF2 made the structures and vibrations, from starts that learned potentials proposed, and r²SCAN+rVV10, optB88-vdW and RPBE are single points on those structures. optB88-vdW is close kin to rev-vdW-DF2, so their agreement shows little, and RPBE has no dispersion, so it binds large fragments too weakly. A star marks what is adsorbed. Each fragment is alone in its cell on a clean face, where a film that grows is crowded and rough. Energies are electronic, with no zero-point energy unless they say so. The slab is Mo72N36, with its lowest 72 atoms held, in a cell of 1.08 nm² by 27.5 Å, with a dipole correction. Its k-mesh is 2×2 shifted for structures and 3×3 shifted for energies, which are extrapolated from a Gaussian smearing of 0.2 eV. Each energy had a search for lower electronic states. rev-vdW-DF2's also tested for a magnet, and the other methods have spin only where it found one. Wavenumbers are with the slab held still, so by the reduced mass the stretch of a bond to one of its atoms is too low, by up to about half where that atom is much the lighter. Reactants and products are each at their lowest found, and apart, from runs that aren't among those timed here. Atoms count as bonded within 1.22 times the sum of their covalent radii plus 0.1 Å, and hollows of different stacking aren't told apart.", "search": "The learned potential PET-MAD began 18 scans and 40 guesses with the bonds half made, and refined the lowest, which it also tried at 24 other places. Another learned potential climbed from 32 copies of the lowest tops. DFT tried 2 of the lowest paths, and a lower one may exist. Moves between sites and conformers are taken to be faster than the step. One calculator jumped between all these structures, which is the likely cause of any warning on its trajectory's energy.", "known_errors": ["Against 15 barriers of small molecules on Ru, Rh, Ir and NiAl, derived from measurements (three are those of functionals that match molecular beams, one of them RPBE), the mean absolute error was 0.41 eV (46% of the mean size) in rev-vdW-DF2, 0.50 (55%) in r²SCAN+rVV10, 0.35 (39%) in optB88-vdW and 0.16 (18%) in RPBE. On average rev-vdW-DF2 put the 7 from the gas 0.56 eV (77%) too low, the 5 splittings on the surface 0.29 eV (31%) too low and the 3 recombinations 0.28 eV (22%) too high. In rev-vdW-DF2, 29 differences between them of over 0.2 eV (0.87 on average) were 58% off, and 86% had the right sign. So rev-vdW-DF2 missed our pass mark (0.2 eV and 25%, with differences under 50% off and 85% right in sign). RPBE met it. Trends between faces are barely tested. No measured case had a halogen, a precursor or a large ligand, or was on Mo or a silicide.", "In all 26 whole reactions that were checked against tabulated enthalpies (of metal halides, carbonyls and RuO₄), all four methods put the way from the gaseous precursor to the film too far uphill, by a mean 1.6 to 1.9 eV a molecule (47% to 57% of the mean size). Their spread doesn't show this error, and how it's shared among the steps is unknown.", "A random 162 steps were searched again on PET-MAD alone, about three times as hard and from another seed. In rev-vdW-DF2 its top was over 0.1 eV lower (about 14% of a typical barrier) in 24, and that much higher in 11. Only 10 of the lower ones were converged saddles that lead to the products, and those were at most 0.5 eV lower.", "As a test of the program alone, VASP made r²SCAN+rVV10 single points on the same structures for 1099 steps of smaller fragments without spin. Its barriers differed from our DFT code's by a mean 0.004 eV (0.6% of their mean size), and by at most 0.03."], "outcome": "The top is a saddle that was converged on DFT's forces, with a negative curvature along its mode. DFT relaxations from its two sides gave the structures before and after it. Those could stop at 0.05 eV/Å, so either may be a shelf and no true minimum.", "top_above_the_reactants_eV": {"rev-vdW-DF2": 0.02, "r²SCAN+rVV10": 0.02, "optB88-vdW": 0.01, "RPBE": 0.0, "range": "0.02 eV, of values near zero (0.01 eV without RPBE)"}, "reaction_energy_eV": {"rev-vdW-DF2": -0.38, "r²SCAN+rVV10": -0.38, "optB88-vdW": -0.32, "RPBE": -0.31, "range": "0.07 eV, 20% of their mean size (0.06 eV without RPBE)", "signs": "agree"}, "rates": {"about": "By transition-state theory, at kT/h over the highest in free energy of the top and the two sides, with no tunnelling, diffusion or count of equivalent paths. Where two fragments meet, a constant is per site, and is to be multiplied by both coverages. The adsorbate's atoms vibrate harmonically on a rigid slab, with imaginary modes and those under 50 cm⁻¹ raised to that, which understates the entropy of what is loosely bound.", "°C": [200, 300, 400], "forward": {"rev-vdW-DF2_zero_point_change_to_the_top_eV": -0.01, "rev-vdW-DF2_prefactor_over_the_top_at_300_°C_per_s": "5.1e+12", "log10_rate_constant_per_s": {"rev-vdW-DF2": [12.6, 12.6, 12.6], "r²SCAN+rVV10": [12.6, 12.6, 12.7], "optB88-vdW": [12.7, 12.7, 12.7], "RPBE": [12.8, 12.8, 12.8], "range": [0.2, 0.2, 0.2], "range_without_RPBE": [0.1, 0.1, 0.1]}}, "backward": {"rev-vdW-DF2_zero_point_change_to_the_top_eV": -0.01, "rev-vdW-DF2_prefactor_over_the_top_at_300_°C_per_s": "4.7e+12", "log10_rate_constant_per_s": {"rev-vdW-DF2": [8.5, 9.2, 9.8], "r²SCAN+rVV10": [8.6, 9.3, 9.8], "optB88-vdW": [9.2, 9.8, 10.3], "RPBE": [9.4, 10.0, 10.4], "range": [0.9, 0.8, 0.6], "range_without_RPBE": [0.7, 0.6, 0.5]}}}, "in_rev-vdW-DF2": {"apart": {"MoO(NH3)Cl2*": "Mo to 4 Mo; Cl to 1 Mo (×2); O to 1 Mo", "MoO(NH3)Cl*": "Mo to 4 Mo; Cl to 1 Mo; O to 1 Mo", "Cl*": "Cl to 2 Mo"}, "along_the_path": {"before": {"eV_against_the_top_on_the_structures_mesh": -0.03, "parting_Mo1–Cl3_Å": 2.82, "bonded": "Mo to 4 Mo; Cl to 1 Mo (×2); O to 1 Mo"}, "top": {"eV_against_the_top_on_the_structures_mesh": 0.0, "parting_Mo1–Cl3_Å": 3.35, "bonded": "Mo to 4 Mo; Cl to 1 Mo (×2); O to 1 Mo"}, "after": {"eV_against_the_top_on_the_structures_mesh": -0.19, "parting_Mo1–Cl3_Å": 4.09, "bonded": "Mo to 4 Mo; Cl to 1 Mo; Cl to 2 Mo; O to 1 Mo"}}, "at_the_top": {"bonds_to_the_slab_Å": {"Mo1–Mo(s)": [2.39, 2.74, 2.82, 3.1], "Cl2–Mo(s)": [2.49], "Cl3–Mo(s)": [2.45], "O8–Mo(s)": [1.97]}, "own_bonds_Å": {"Mo1–Cl2": 2.45, "Mo1–N4": 2.27, "N4–H5": 1.02, "N4–H6": 1.02, "N4–H7": 1.02, "Mo1–O8": 1.88}, "bader_charge_e": -1.07, "bader_charges_e": {"Mo1": 1.01, "Cl2": -0.6, "Cl3": -0.62, "N4": -1.04, "H5": 0.4, "H6": 0.38, "H7": 0.39, "O8": -0.99}, "work_function_eV": {"clean": 4.15, "with_it": 3.58}, "d_band_centre_of_the_bonded_atoms_when_clean_eV": -0.3, "largest_move_of_a_slab_atom_Å": 0.22, "wavenumbers_cm-1": "41i 50 69 79 95 103 133 156 182 211 240 246 291 368 458 557 591 642 1145 1589 1597 3345 3455 3470", "structure_Å": "Mo1 0.00 0.00 1.58; Cl2 -1.83 1.49 2.25; Cl3 -2.40 -2.29 2.06; N4 0.75 0.47 3.66; H5 1.54 -0.16 3.83; H6 0.04 0.32 4.38; H7 1.08 1.44 3.74; O8 1.12 -1.50 1.77; Mo(s) -1.81 -1.73 -0.25; Mo(s) 1.15 1.18 -0.16; Mo(s) -1.78 1.24 -0.23; Mo(s) 1.17 -1.76 -0.17"}}, "run_times": ["a search for a fragment's poses with the learned potential PET-MAD (116 atoms): 1,158 s on 16 vCPUs (AMD EPYC).", "a search for a step's saddles with the learned potential PET-MAD (116 atoms): 658 s on 16 vCPUs (AMD EPYC).", "rev-vdW-DF2 search for a saddle and its ends in our DFT code, with the learned potential PET-MAD choosing the steps, 2 runs (116 atoms): 270 to 1,014 s each on 16 vCPUs (AMD EPYC).", "rev-vdW-DF2 relaxation of a slab in our DFT code (108 atoms): 56 s on 16 vCPUs (AMD EPYC).", "rev-vdW-DF2 single point on a slab in our DFT code, with a search for lower electronic states, 3 runs (108 to 116 atoms): 31 to 1,638 s each on 16 vCPUs (AMD EPYC, Intel Xeon).", "r²SCAN+rVV10 single point on a slab in our DFT code, with a search for lower electronic states, 2 runs (108 to 116 atoms): 227 to 298 s each on 16 vCPUs (AMD EPYC).", "optB88-vdW single point on a slab in our DFT code, with a search for lower electronic states, 2 runs (108 to 116 atoms): 87 to 95 s each on 16 vCPUs (AMD EPYC, Intel Xeon).", "RPBE single point on a slab in our DFT code, with a search for lower electronic states, 2 runs (108 to 116 atoms): 64 to 122 s each on 16 vCPUs (AMD EPYC, Intel Xeon).", "searches for saddles and their ends with a learned potential, and not DFT (116 atoms): 27 s on one shared H100.", "rev-vdW-DF2 force constants of an adsorbate by finite differences in our DFT code, 2 runs (116 atoms): 543 to 580 s each on 16 vCPUs (AMD EPYC)."]}